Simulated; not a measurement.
{"formula": "Cr3Ga", "space_group": "Pm-3n", "property": "surface energy and work function", "of": {"face": "(1 1 0)", "terminations": ["half a plane of Ga, with 2 Cr at 0.90 Å beneath it as cut", "half a plane of Ga, with 2 Cr at 0.90 Å beneath it as cut"]}, "method": {"name": "r²SCAN on a slab", "program": "dft", "known_error": "In our r²SCAN tests on four faces of Fe and Ni, work functions were 0.25 to 1.0 eV too low, and Fe's mean surface energy matched measurement; other magnets' are untested."}, "notes": ["The slab was started in the crystal's magnetic order, and no other was tried at the face.", "The surface stress is rough: in our test on one face of a metal, it went from 0.8 to 1.9 N/m with the mesh and the thickness.", "The moments are sizes, for each element's outermost atoms, however deep those lie. Each is within a sphere whose radius is about 0.4 of its atom's shortest bond, so a change in that bond at the face changes the value by that alone.", "The cut leaves half of one plane on each side, and a face that ends in a whole plane can have very different values.", "The cut breaks 35.9 Cr–Ga (2.66 to 2.78 Å) and 29.9 Cr–Cr (2.44 to 3.13 Å) bonds per nm², for the two new faces together.", "The slab's two sides end in the same planes, but their atoms may lie differently, so its energy and stress are their means, and any pair of numbers has one for each.", "The slab is bare and stoichiometric. A learned potential (PET-OMat) chose its cut and starting positions, from which r²SCAN relaxed it, with its middle held. A reconstruction may have been missed, and no other thickness was tried.", "The remaining notes are on the crystal's structure and ground state.", "r²SCAN puts the magnetic metals Cr, Fe and Co too low in energy beside many of their compounds, so one that has been made can seem unstable, most of all where that element is among its competing phases.", "r²SCAN can give a metal moments that are too large, or that the real one lacks, and can choose the wrong order.", "r²SCAN's large moments on Cr made several metals' volumes over 5% too large in our tests."], "caution": "The crystal's structure or ground state is in some doubt; see the notes after the results.", "values": {"mean_surface_energy_J_per_m2": 1.89, "work_function_eV": [4.26, 4.33], "mean_tensile_surface_stress_averaged_over_directions_N_per_m": 0.8, "outer_atoms_move_out_from_slab_middle_A": [{"Ga": -0.12}, {"Ga": -0.08}], "moment_within_spheres_of_topmost_atoms_μB": [{"Cr": {"least": 3.29, "greatest": 3.61}}, {"Cr": 3.47}], "their_moment_within_spheres_in_the_crystal_μB": [{"Cr": 2.96}, {"Cr": 2.96}]}, "structure": {"cell": {"a": 4.859}, "sites": [["Cr", "6c", 0.25, 0, 0.5], ["Ga", "2a", 0, 0, 0]], "relaxed_in": "r²SCAN", "starting_structure": "a measured one from the Crystallography Open Database", "slab": {"atoms": 48, "thickness_A": 10.3, "surface_cell": {"a": 4.86, "b": 13.76, "gamma": 90.2}}}, "ground_state": {"method": "r²SCAN", "program": "dft", "energy_above_hull_meV_per_atom": 66, "magnetic_order": "antiferromagnetic"}, "notes_on_the_results": {"notes": ["Another cut of this face gives 1.89 J/m², as the mean of its two sides.", "Another cut of this face gives 1.88 J/m².", "The remaining notes are on the crystal's structure and ground state.", "Its volume ends 14% larger than in the measured structure from which it began, which is beyond the usual error.", "In its magnetic order, a distortion strains the crystal by up to 0.2% and shifts atoms by up to 0.09 Å, which is averaged out in the structure that is given."]}, "run_times": {"this_property": ["The learned potential PET-OMat, first guess at the structure, which DFT may not use (8 atoms): 9 s on 4 vCPUs (AMD EPYC).", "The learned potential PET-OMat, screening and relaxations of candidate slabs, 3 runs (at most 96 atoms): from 60 s (1 face) to 2.3 min (8 faces) on 16 vCPUs, summing to 5.0 min.", "r²SCAN relaxation in a fixed cell, 6 runs (spin-polarised, cell with vacuum): from 2.4 min (24 atoms, 48 k-points, 7 steps) to 9.8 min (64 atoms, 24 k-points, 11 steps) on 16 vCPUs (AMD EPYC), summing to 35 min.", "r²SCAN single point, 11 runs (spin-polarised): from 86 s (16 atoms, 896 k-points) to 6.1 min (64 atoms, 40 k-points, cell with vacuum) on 16 vCPUs (AMD EPYC), summing to 33 min.", "Together these used 20 vCPU-hours.", "These runs were for 6 cuts of its faces together."]}}